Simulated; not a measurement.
{"formula": "Al2SiTe", "space_group": "I-42d", "property": "electronic permittivity and Born charges", "method": {"name": "HSE06 perturbation theory, with the ions held, on the structure from r²SCAN+rVV10", "program": "dft", "known_error": "In our tests of HSE06 on 19 crystals without moments, the electronic permittivity was typically 2% from the measured one, and at worst 35% too low."}, "notes": ["Those differ slightly, which adds to the error of any difference between the runs, and can by itself fail a check.", "The indices and the reflectance, at normal incidence, hold well below the gap and above the vibrations, and the polarisability is by Clausius and Mossotti's relation. A single permittivity is a mean over directions, and the single index and the reflectance follow from the mean electronic permittivity. The principal indices are listed lowest first, and the birefringence is their spread.", "Tensors have x along a and y in the plane of a and b, and a Born tensor is that of the atom at its site's listed position, with a row for each direction of the field.", "The structure's stability wasn't tested in HSE06.", "The values leave out spin–orbit coupling.", "The remaining notes are on the crystal's structure and ground state.", "The gap in r²SCAN+rVV10 is typically 20 to 30% too narrow, by our tests.", "With spin–orbit coupling a gap in r²SCAN+rVV10 is usually too narrow, so it needn't be nearer the real one than the gap without."], "caution": "Some of these results are doubtful; see the notes after them.", "values": {"electronic_permittivity": 9.42, "refractive_index": 3.07, "principal_refractive_indices": [3.053, 3.076, 3.076], "birefringence": 0.023, "reflectance_below_the_gap": 0.258, "electronic_polarisability_Å3_per_formula_unit": 18.5, "electronic_permittivity_tensor": [[9.46, 0, 0], [0, 9.46, 0], [0, 0, 9.32]], "born_charges_e": [{"site": "Al", "mean": 2.05, "tensor": [[2.17, 0, 0], [0, 2.01, -0.13], [0, 0, 1.98]]}, {"site": "Si", "mean": -1.82, "tensor": [[-1.81, 0, 0], [0, -1.81, 0], [0, 0, -1.86]]}, {"site": "Te", "mean": -2.28, "tensor": [[-2.37, 0.02, 0], [-0.02, -2.37, 0], [0, 0, -2.1]]}]}, "structure": {"cell": {"a": 5.941, "c": 11.883}, "sites": [["Al", "8d", 0.2047, 0.25, 0.125], ["Si", "4a", 0, 0, 0], ["Te", "4b", 0, 0, 0.5]], "relaxed_in": "r²SCAN+rVV10", "starting_structure": "a calculated one from the Alexandria database"}, "ground_state": {"method": "r²SCAN+rVV10", "program": "dft", "energy_above_hull_meV_per_atom": 41, "magnetic_order": "none"}, "notes_on_the_results": {"notes": ["The field's k-mesh was a little too coarse. So HSE06's response is corrected by two thirds of the change that r²SCAN shows from that mesh to a converged one, since HSE06's electronic permittivity changed by about that share in our tests. Uncorrected, the mean electronic permittivity is 9.30.", "Where the gap without exact exchange is narrow or closed, as it is here, HSE06's electronic permittivity can be far off."]}, "run_times": {"this_property": ["HSE06 single point (8 atoms, 36 k-points): 13 s on 16 vCPUs (AMD EPYC).", "HSE06 DFPT permittivity and Born charges with their ground state (8 atoms, 36 k-points): 11 min on 16 vCPUs (AMD EPYC).", "HSE06 DFPT permittivity and Born charges with their ground state (8 atoms, 147 k-points): 23 min on 32 vCPUs (AMD EPYC).", "r²SCAN DFPT permittivity and Born charges with their ground state (8 atoms, 36 k-points): 44 s on 4 vCPUs (AMD EPYC).", "r²SCAN DFPT permittivity and Born charges with their ground state (8 atoms, 147 k-points): 60 s on 16 vCPUs (AMD EPYC).", "r²SCAN DFPT permittivity and Born charges with their ground state (8 atoms, 147 k-points, 8×8×8 k-mesh for the density and further k-points of its own for the field's response): 3.1 min on 4 vCPUs (AMD EPYC 7R32).", "Together these used 16 vCPU-hours."]}}